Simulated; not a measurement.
{"formula": "Sc2Ni3Si4", "space_group": "Cmce", "property": "optical response and colour of a metal", "method": {"name": "r²SCAN", "program": "dft", "known_error": "In our tests on 21 metals, its reflectance near 633 nm missed the measured one by 4 percentage points in the median, but by 19 to 28 in copper, TiN and AuAl₂, and in an earlier test by 38 in VN."}, "notes": ["The spectrum is that of independent particles, without local fields or spin–orbit coupling. The free electrons' damping isn't calculated, but taken as 0.1 eV. The transitions between bands are smeared by 0.1 eV, and their lifetimes, which would smooth peaks and dips, are left out.", "A reflectance is a flat surface's at normal incidence, and the colour is that of its mirror reflection in daylight. They and ε are means over polarisations. The film is free-standing and has that mean ε, and the sunlight is AM1.5G. The sphere is far smaller than the wavelength, and a value for a range is a mean over photon energy.", "The lowest plasmon is taken as the first energy at which ε₁ rises through zero with an ε₂ under 2, or under 5 if that zero is sharp. The strongest peak of energy loss can lie far higher. Over 8 eV ε₁ often grazes zero, so the plasmon can be many eV wide, and another zero could have counted. Its energy hasn't been tested against measurement."], "values": {"unscreened_plasma_energy_of_free_electrons_eV": 2.94, "least_unscreened_plasma_energy_over_polarisations_eV": 2.72, "polarisation_of_plasmon_and_onset": "along c", "lowest_plasmon_eV": 18.68, "interband_onset_eV": null, "reflectance_percent": {"450 nm": 45, "550 nm": 48, "633 nm": 52, "650 nm": 52}, "permittivity_at_633_nm": {"ε1": 1.3, "ε2": 19}, "interband_ε2": {"0.5 eV": 73, "0.75 eV": 38, "1 eV": 32, "1.25 eV": 30, "1.5 eV": 26, "2 eV": 19, "3 eV": 14, "5 eV": 11}, "colour_CIELAB": {"L*": 76, "a*": 2, "b*": 4, "C*": 5}, "sunlight_absorbed_by_an_opaque_piece_percent": 45, "daylight_through_a_10_nm_film_percent": 27, "width_of_hyperbolic_range_eV": 0.0, "absorption_of_a_small_sphere_in_water_um2_per_um3": {"400 to 700 nm": 15, "700 to 1350 nm": 5.1}, "mean_interband_ε2_from_800_to_2500_nm": 36}, "structure": {"cell": {"a": 5.164, "b": 13.71, "c": 6.825}, "sites": [["Sc", "8f", 0, 0.1052, 0.4017], ["Ni", "4a", 0, 0, 0], ["Ni", "8e", 0.25, 0.2677, 0.25], ["Si", "8e", 0.25, 0.4355, 0.25], ["Si", "8f", 0, 0.1791, 0.0191]], "relaxed_in": "r²SCAN", "starting_structure": "a calculated one from the Alexandria database"}, "ground_state": {"method": "r²SCAN", "program": "dft", "energy_above_hull_meV_per_atom": 25, "magnetic_order": "none"}, "notes_on_the_results": {"notes": ["The free electrons' plasma energy is 2.94 eV (2.9 along a, 2.7 along b and 3.2 along c). The plasmon is given for light polarised along c, where the crystal conducts best. That polarisation's ε₁ first rises through zero at 2.15 eV, but with an ε₂ of 15 that is too damped to count as a plasmon. The lowest zero that is sharp, or has little loss, is the plasmon at 18.68 eV.", "For light polarised along c, the ε₂ of the transitions between bands is already over 1 at 0.3 eV, the lowest energy that is looked at, so no onset is given. A clear window, in which it stays under 1 just above the plasmon, is looked for only where the plasmon lies under 5 eV.", "At 633 nm, by axis, ε is 4.0 + 20i along a, 0.90 + 21i along b and −0.93 + 17i along c. Depending on the polarisation, it reflects 50% along a, 54% along b and 52% along c, a contrast of 3 points by the unrounded values.", "The absorption of a small sphere of it in water has no strong, clear peak between 0.5 and 5 eV, but rises to 45 μm² per μm³ by 5 eV. The sphere's plasmon needs ε₁ near −3.5 and a small ε₂.", "From 0.67 eV to 2.25 eV, ε₁ is negative for one polarisation and positive for another, and that is the widest of several such stretches. But to count as hyperbolic it has to be larger in size than ε₂ in both, and no such range is 0.05 eV wide. Within that stretch it comes nearest at 0.92 eV, where ε is 5.6 + 25i along a, 13 + 35i along b and −18 + 38i along c."]}, "run_times": {"this_property": ["r²SCAN single point with independent-particle optics (18 atoms, 300 k-points, 220 bands, k·p interpolation between the k-points): 65 s on 16 vCPUs (AMD EPYC)."]}}